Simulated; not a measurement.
{"subject": "A step of wet etching: the Si–O bond of Si(OH)₃–OSiH₃, attacked in water by HF with H₃PO₄, with 3 further water molecules", "context": "The cluster is a free molecule that stands for one site of SiO₂, with no lattice to hold it. The etchant is met in hot phosphoric acid with a fluoride. Clusters and etchants are crossed systematically, so this needn't be a workable etch, and one step's rate isn't a film's etch rate.", "cluster_smiles": "O[Si:1](O)(O)[O:2][SiH3]", "etchant_smiles": "[FH:3].OP(O)(O)=O", "numbered_atoms": "1 is the centre, 2 leaves it, and 3 or an atom like it attacks. Protons on N, O, S and halogens are free to move, so the names are of the starting forms.", "total_charge": 0, "method": {"search": "A learned potential (OrbMol-v2), with a correction for the solvent that we fitted to DFT, searched at random for the complexes, intermediates and saddles, with protons passing directly or by way of the other molecules. It kept only paths on which the named etchant breaks the named bond, though a water may bind the centre too, and which leave the cluster's other bonds whole. So an attack by another of the molecules, on another bond or on a capping group may be faster. Most of that search ran on a quicker network that we taught to copy the potential, which then refined the lowest. All structures are closed shells, so no path by way of radicals, or of the solid's own electrons and holes, was searched.", "structures_and_vibrations": "B3LYP-D4 in PySCF, in a C-PCM continuum of water with SMD's radii (but at least 2 Å for metals), then converged the lowest candidates, followed each saddle downhill to both its ends by relaxations in short steps, and gave the vibrations, by differences of its forces. Its basis is def2-SVP on H to F, and def2-TZVP on heavier atoms without the main groups' f functions, with diffuse functions on N, chalcogens and halogens. Every structure, vibration and energy here is from DFT or beyond. ", "energies": "Final energies are single points by PySCF, in the def2-TZVPD basis with density fitting, in SMD's continuum of water at 25 °C, with SMD18's radii for Br and I and at least 2 Å for each metal. Elements past Kr have def2's scalar-relativistic core potentials, and there is no other relativity, no spin–orbit coupling and no counterpoise correction. The second continuum is C-PCM, with 1.2 times the van der Waals radii (1.32 Å for H, and at least 2.4 Å for metals) and no surface tensions. The values in a vacuum are on the same structures. There most ions with two or more negative charges don't bind their last electrons, which only the basis holds in. CCSD(T) is a composite estimate of its basis limit in a vacuum, with ωB97M-V's solvation energy added: Hartree–Fock in quadruple zeta, MP2's correlation extrapolated from triple and quadruple zeta (both by PySCF), and Psi4's DLPNO-CCSD(T) less its local MP2 in triple zeta, with its normal cut-offs, but for a tight one on pairs and looser ones on triples. The bases are jun-cc-pV(n+d)Z for H, B to F and Al to Cl, cc-pwCVnZ for the d block, and aug-cc-pwCVnZ less its highest diffuse shell for the heavier p block, with core potentials from Cu on. The d block's outer cores and the heavier p block's d shells are correlated, and other cores are frozen. On 14 small reactions of ours, the local approximation was 0.014 eV (0.6% of their mean size) from canonical CCSD(T) on average, and at most 0.04 eV (3%), and bound every complex a little too weakly.", "charges_and_bond_orders": "Charges, Wiberg's bond orders (both in intrinsic atomic orbitals) and frontier levels are ωB97M-V's in SMD. Atoms are numbered by their lines in that point's own structure, and angles are in degrees.", "free_energies": "A free energy adds to each method's energy the zero-point and thermal terms of a rigid rotor and harmonic oscillator, with Grimme's free-rotor entropy for soft modes, at 1 mol/L. Each state is the lowest arrangement that was found for it, with no symmetry number or entropy of conformers, so values are for one bond. Changes of conformer and of hydrogen bonds, the moves of protons away from an intermediate's centre or within the reactants' and products' complexes, and a metal's uptake of water are all taken to be fast.", "barriers_and_rates": "The barrier is the largest rise in free energy along the path, from the separate reactants, their complex, or any intermediate that is reached before that rise's top. B3LYP-D4, with estimated thermal terms, judges which minima off the path are so reached. But where such a minimum seemed deep enough to raise the barrier, and its way in lay within about 30 kJ/mol of that top, ωB97M-V at 25 °C settles it for all methods. Every method's barrier is along the path that is lowest by ωB97M-V, which needn't be its own lowest. Rates are Eyring's, with no tunnelling or recrossing. The continuum is that of pure water at 25 °C at every temperature, which is a rough stand-in for a hot or concentrated bath, and its own entropy is counted in the energy. Bringing molecules together costs a gas's entropy here, so a barrier from the separate reactants probably grows too fast with temperature, by roughly 15 kJ/mol in 100 K, and these rates give no reliable activation energy."}, "known_errors": "These calculations missed their check against measurements, in every method. On 31 measured rates of molecules in water, ωB97M-V's barriers are 13 kJ/mol (17%) off on average, which is over a hundredfold in rate. It orders 49 of 53 clearly different pairs of molecules' rates rightly, but its differences are about as far off as the measured ones are large. Against 19 etch rates of Si, Ge and their compounds, each taken as one site's barrier, it's 27 kJ/mol (30%) off, and orders only 16 of 21 clear pairs rightly, so it doesn't predict selectivities. Its 22 activation energies are 30 kJ/mol (51%) too low on average. No molecule tested an oxidation, fluoride's attack on Si, or any bond of Si or Ge but Si–O, and nothing tested HfO₂, ZrO₂, a low-k film or any III–V compound but AlN. For Si–O bonds, ωB97M-V's barriers are 13 kJ/mol (19%) too high on average for four methylsiloxanes with H₃O⁺ and OH⁻, but 30 (30%) too low against six etch rates of silica. In our own tests, three new searches in place of the one, with an earlier and less thorough way of following them up, moved 102 barriers by 4 kJ/mol (6%) on average, 13 of them by over 10, and by at most 26. Converging and vibrating the structures again in a triple-zeta basis on every atom moved 21 smaller cases' barriers by 1.2 kJ/mol (1.4%) on average, and by at most 4. The forces leave out the grid's response. Adding it, on a finer grid, moved 34 structures' free energies by 0.3 kJ/mol on average (0.4% of a typical barrier), and by at most 3.", "separate_reactants": {"about": "The zero of every level is the cluster alone at 1 mol/L, and the etchant together with its waters at 1 mol/L, each in the continuum. That leaves out the coming together of HF and H₃PO₄ from a dilute bath, whose free energy is +3 kJ/mol by ωB97M-V at 1 mol/L, from three waters round each.", "cluster": {"centre": "Si2", "centre's_charge": 1.97, "centre's_neighbours": [{"atoms": "Si2–O5", "group": "O(Si), which leaves", "length_ang": 1.618, "bond_order": 0.72, "charge": -1.03, "hydrogen_bonds_accepted": 0}, {"atoms": "Si2–O1", "group": "OH", "length_ang": 1.633, "bond_order": 0.75, "charge": -0.91, "hydrogen_bonds_accepted": 0, "angle_from_the_leaving_atom": 112}, {"atoms": "Si2–O3", "group": "OH", "length_ang": 1.638, "bond_order": 0.75, "charge": -0.92, "hydrogen_bonds_accepted": 0, "angle_from_the_leaving_atom": 105}, {"atoms": "Si2–O4", "group": "OH", "length_ang": 1.633, "bond_order": 0.75, "charge": -0.91, "hydrogen_bonds_accepted": 0, "angle_from_the_leaving_atom": 112}], "highest_filled_eV": -11.136, "lowest_empty_eV": 0.59}, "etchant_with_its_waters": {"molecules": "H₃PO₄ + HF + 3 H₂O", "highest_filled_eV": -11.449}}, "mechanism": "associative: the centre takes a new group, and the bond breaks afterwards", "lowest_path_found": [{"point": "the reactants' complex", "molecules": "Si₂H₆O₄ + H₃PO₄ + F⁻ + H₃O⁺ + 2 H₂O", "free_energy_at_25_C_kJ_per_mol": {"PBE0-D3(BJ)": 10.2, "r²SCAN-D4": 8.3, "LC-ωPBE-D3(BJ)": 14.7, "ωB97M-V in C-PCM": 27.8}, "energy_without_thermal_terms_by_ωB97M-V_kJ_per_mol": -48.1, "centre": "Si2", "centre's_charge": 1.95, "centre's_neighbours": [{"atoms": "Si2–O5", "group": "O(Si), which leaves", "length_ang": 1.62, "bond_order": 0.72, "charge": -1.02, "hydrogen_bonds_accepted": 0}, {"atoms": "Si2–O1", "group": "OH", "length_ang": 1.62, "bond_order": 0.79, "charge": -0.94, "hydrogen_bonds_accepted": 0, "angle_from_the_leaving_atom": 114}, {"atoms": "Si2–O3", "group": "OH", "length_ang": 1.634, "bond_order": 0.76, "charge": -0.91, "hydrogen_bonds_accepted": 0, "angle_from_the_leaving_atom": 111}, {"atoms": "Si2–O4", "group": "OH", "length_ang": 1.648, "bond_order": 0.71, "charge": -0.88, "hydrogen_bonds_accepted": 1, "angle_from_the_leaving_atom": 104}], "imaginary_modes_counted_as_real_per_cm": ["21i"]}, {"point": "saddle 1", "what": "Between the two ends of its descents, Si2–F7 forms.", "unstable_mode_per_cm": "161i", "that_mode_mostly_changes": ["Si2–F7"], "free_energy_at_25_C_kJ_per_mol": {"PBE0-D3(BJ)": 49.8, "r²SCAN-D4": 43.0, "LC-ωPBE-D3(BJ)": 52.8, "ωB97M-V in C-PCM": 58.6}, "energy_without_thermal_terms_by_ωB97M-V_kJ_per_mol": -23.0, "centre": "Si2", "centre's_charge": 1.92, "centre's_neighbours": [{"atoms": "Si2–O5", "group": "O(Si), which leaves", "length_ang": 1.652, "bond_order": 0.66, "charge": -1.03, "hydrogen_bonds_accepted": 0}, {"atoms": "Si2–O1", "group": "OH", "length_ang": 1.672, "bond_order": 0.67, "charge": -0.85, "hydrogen_bonds_accepted": 1, "angle_from_the_leaving_atom": 98}, {"atoms": "Si2–O3", "group": "OH", "length_ang": 1.643, "bond_order": 0.75, "charge": -0.91, "hydrogen_bonds_accepted": 0, "angle_from_the_leaving_atom": 100}, {"atoms": "Si2–O4", "group": "OH", "length_ang": 1.662, "bond_order": 0.7, "charge": -0.87, "hydrogen_bonds_accepted": 1, "angle_from_the_leaving_atom": 99}, {"atoms": "Si2–F7", "group": "F", "length_ang": 2.176, "bond_order": 0.23, "charge": -0.66, "hydrogen_bonds_accepted": 1, "angle_from_the_leaving_atom": 178}]}, {"point": "intermediate 1", "what": "an adduct", "molecules": "Si₂H₆O₄F⁻ + H₃PO₄ + H₃O⁺ + 2 H₂O", "free_energy_at_25_C_kJ_per_mol": {"PBE0-D3(BJ)": 30.8, "r²SCAN-D4": 23.2, "LC-ωPBE-D3(BJ)": 32.2, "ωB97M-V in C-PCM": 36.1}, "energy_without_thermal_terms_by_ωB97M-V_kJ_per_mol": -41.0, "centre": "Si2", "centre's_charge": 1.91, "centre's_neighbours": [{"atoms": "Si2–O5", "group": "O(Si), which leaves", "length_ang": 1.783, "bond_order": 0.5, "charge": -1.0, "hydrogen_bonds_accepted": 1}, {"atoms": "Si2–O1", "group": "OH", "length_ang": 1.69, "bond_order": 0.65, "charge": -0.85, "hydrogen_bonds_accepted": 1, "angle_from_the_leaving_atom": 89}, {"atoms": "Si2–O3", "group": "OH", "length_ang": 1.688, "bond_order": 0.66, "charge": -0.87, "hydrogen_bonds_accepted": 1, "angle_from_the_leaving_atom": 91}, {"atoms": "Si2–O4", "group": "OH", "length_ang": 1.67, "bond_order": 0.71, "charge": -0.91, "hydrogen_bonds_accepted": 0, "angle_from_the_leaving_atom": 90}, {"atoms": "Si2–F7", "group": "F", "length_ang": 1.715, "bond_order": 0.5, "charge": -0.65, "hydrogen_bonds_accepted": 0, "angle_from_the_leaving_atom": 178}], "imaginary_modes_counted_as_real_per_cm": ["5i"]}, {"point": "saddle 2", "what": "Between the two ends of its descents, H25 moves from O11 to O5.", "unstable_mode_per_cm": "594i", "that_mode_mostly_changes": ["O5–H25", "O11–H25"], "free_energy_at_25_C_kJ_per_mol": {"PBE0-D3(BJ)": 35.3, "r²SCAN-D4": 26.5, "LC-ωPBE-D3(BJ)": 39.0, "ωB97M-V in C-PCM": 43.8}, "energy_without_thermal_terms_by_ωB97M-V_kJ_per_mol": -34.0, "centre": "Si2", "centre's_charge": 1.92, "centre's_neighbours": [{"atoms": "Si2–O5", "group": "O(Si), which leaves", "length_ang": 1.83, "bond_order": 0.45, "charge": -0.92, "hydrogen_bonds_accepted": 1}, {"atoms": "Si2–O1", "group": "OH", "length_ang": 1.668, "bond_order": 0.69, "charge": -0.88, "hydrogen_bonds_accepted": 1, "angle_from_the_leaving_atom": 92}, {"atoms": "Si2–O3", "group": "OH", "length_ang": 1.691, "bond_order": 0.65, "charge": -0.86, "hydrogen_bonds_accepted": 1, "angle_from_the_leaving_atom": 88}, {"atoms": "Si2–O4", "group": "OH", "length_ang": 1.666, "bond_order": 0.71, "charge": -0.9, "hydrogen_bonds_accepted": 0, "angle_from_the_leaving_atom": 87}, {"atoms": "Si2–F7", "group": "F", "length_ang": 1.706, "bond_order": 0.51, "charge": -0.65, "hydrogen_bonds_accepted": 0, "angle_from_the_leaving_atom": 178}], "other_changing_bonds": [{"atoms": "O5–H25", "length_ang": 1.227, "bond_order": 0.39}, {"atoms": "O11–H25", "length_ang": 1.181, "bond_order": 0.44}]}, {"point": "intermediate 2", "what": "an adduct", "molecules": "Si₂H₇O₄F + H₃PO₄ + 3 H₂O", "free_energy_at_25_C_kJ_per_mol": {"PBE0-D3(BJ)": 29.5, "r²SCAN-D4": 24.1, "LC-ωPBE-D3(BJ)": 28.7, "ωB97M-V in C-PCM": 26.3}, "energy_without_thermal_terms_by_ωB97M-V_kJ_per_mol": -42.4, "centre": "Si2", "centre's_charge": 1.93, "centre's_neighbours": [{"atoms": "Si2–O5", "group": "OH(Si), which leaves", "length_ang": 1.928, "bond_order": 0.36, "charge": -0.84, "hydrogen_bonds_accepted": 0}, {"atoms": "Si2–O1", "group": "OH", "length_ang": 1.652, "bond_order": 0.72, "charge": -0.9, "hydrogen_bonds_accepted": 1, "angle_from_the_leaving_atom": 90}, {"atoms": "Si2–O3", "group": "OH", "length_ang": 1.682, "bond_order": 0.66, "charge": -0.86, "hydrogen_bonds_accepted": 1, "angle_from_the_leaving_atom": 85}, {"atoms": "Si2–O4", "group": "OH", "length_ang": 1.656, "bond_order": 0.72, "charge": -0.89, "hydrogen_bonds_accepted": 0, "angle_from_the_leaving_atom": 83}, {"atoms": "Si2–F7", "group": "F", "length_ang": 1.682, "bond_order": 0.53, "charge": -0.64, "hydrogen_bonds_accepted": 0, "angle_from_the_leaving_atom": 176}]}, {"point": "saddle 3", "what": "Between the two ends of its descents, Si2–O5 breaks.", "unstable_mode_per_cm": "76i", "that_mode_mostly_changes": ["Si2–O5"], "free_energy_at_25_C_kJ_per_mol": {"PBE0-D3(BJ)": 39.7, "r²SCAN-D4": 33.7, "LC-ωPBE-D3(BJ)": 40.3, "ωB97M-V in C-PCM": 36.8}, "energy_without_thermal_terms_by_ωB97M-V_kJ_per_mol": -21.0, "centre": "Si2", "centre's_charge": 1.98, "centre's_neighbours": [{"atoms": "Si2–O5", "group": "OH(Si), which leaves", "length_ang": 2.543, "bond_order": 0.12, "charge": -0.9, "hydrogen_bonds_accepted": 0}, {"atoms": "Si2–O1", "group": "OH", "length_ang": 1.631, "bond_order": 0.75, "charge": -0.88, "hydrogen_bonds_accepted": 1, "angle_from_the_leaving_atom": 77}, {"atoms": "Si2–O3", "group": "OH", "length_ang": 1.645, "bond_order": 0.71, "charge": -0.86, "hydrogen_bonds_accepted": 1, "angle_from_the_leaving_atom": 79}, {"atoms": "Si2–O4", "group": "OH", "length_ang": 1.625, "bond_order": 0.77, "charge": -0.89, "hydrogen_bonds_accepted": 0, "angle_from_the_leaving_atom": 77}, {"atoms": "Si2–F7", "group": "F", "length_ang": 1.629, "bond_order": 0.6, "charge": -0.59, "hydrogen_bonds_accepted": 0, "angle_from_the_leaving_atom": 177}]}, {"point": "the products' complex", "molecules": "SiH₃O₃F + H₂PO₄⁻ + SiH₄O + H₃O⁺ + 2 H₂O", "free_energy_at_25_C_kJ_per_mol": {"PBE0-D3(BJ)": 14.6, "r²SCAN-D4": 11.9, "LC-ωPBE-D3(BJ)": 25.3, "ωB97M-V in C-PCM": 32.3}, "energy_without_thermal_terms_by_ωB97M-V_kJ_per_mol": -48.7, "centre": "Si2", "centre's_charge": 2.01, "centre's_neighbours": [{"atoms": "Si2–O5", "group": "OH(Si), which leaves", "length_ang": 3.594, "bond_order": 0, "charge": -0.9, "hydrogen_bonds_accepted": 1}, {"atoms": "Si2–O1", "group": "OH", "length_ang": 1.622, "bond_order": 0.75, "charge": -0.9, "hydrogen_bonds_accepted": 1}, {"atoms": "Si2–O3", "group": "OH", "length_ang": 1.609, "bond_order": 0.81, "charge": -0.93, "hydrogen_bonds_accepted": 0}, {"atoms": "Si2–O4", "group": "OH", "length_ang": 1.635, "bond_order": 0.73, "charge": -0.89, "hydrogen_bonds_accepted": 1}, {"atoms": "Si2–F7", "group": "F", "length_ang": 1.607, "bond_order": 0.63, "charge": -0.58, "hydrogen_bonds_accepted": 0}]}], "barrier": {"at_25_C_kJ_per_mol": {"ωB97M-V": 52.0, "PBE0-D3(BJ)": 49.8, "r²SCAN-D4": 43.0, "LC-ωPBE-D3(BJ)": 52.8, "ωB97M-V in C-PCM": 58.6}, "range_over_the_methods_kJ_per_mol": 15.6, "that_range_as_percent_of_ωB97M-V's_barrier": 30, "by_ωB97M-V_it_runs": "from the separate reactants to saddle 1", "its_parts_by_ωB97M-V_kJ_per_mol": {"energy_in_a_vacuum": -75.1, "the_continuum": 52.1, "zero_point_energy": 14.9, "thermal_enthalpy": -4.5, "minus_T_times_entropy": 64.6}, "the_same_rise_by_the_structures'_B3LYP-D4_kJ_per_mol": 51.5}, "rates": [{"barrier_by_ωB97M-V_kJ_per_mol": 52.0, "log10_of_the_rate_per_second_with_1_mol_per_L_of_etchant_with_its_parts_together": {"ωB97M-V": 3.7, "PBE0-D3(BJ)": 4.1, "r²SCAN-D4": 5.3, "LC-ωPBE-D3(BJ)": 3.5, "ωB97M-V in C-PCM": 2.5}}, {"celsius": 80, "barrier_by_ωB97M-V_kJ_per_mol": 64.3, "log10_of_the_rate_per_second_with_1_mol_per_L_of_etchant_with_its_parts_together": {"ωB97M-V": 3.4, "PBE0-D3(BJ)": 3.7, "r²SCAN-D4": 4.7, "LC-ωPBE-D3(BJ)": 3.2, "ωB97M-V in C-PCM": 2.4}}, {"celsius": 160, "barrier_by_ωB97M-V_kJ_per_mol": 82.2, "log10_of_the_rate_per_second_with_1_mol_per_L_of_etchant_with_its_parts_together": {"ωB97M-V": 3.0, "PBE0-D3(BJ)": 3.3, "r²SCAN-D4": 4.1, "LC-ωPBE-D3(BJ)": 2.9, "ωB97M-V in C-PCM": 2.2}}], "net_reaction": {"about": "That bond's reaction with the neutral reagent, between separate molecules in the continuum with no explicit water, each at 1 mol/L but for water, which is pure. Against eight measured equilibria, ωB97M-V's net reactions are 28 kJ/mol (109%) too favourable for the four in which HF replaces a borate's OH, and 6 (47%) off on average for the rest. Against the NBS tables (Wagman et al., J. Phys. Chem. Ref. Data 11, Suppl. 2, 1982), ωB97M-V in SMD hydrates a lone HF 14 kJ/mol (43%) too weakly, and a water 4 kJ/mol (16%) too strongly, which by itself makes the side with HF too high.", "smiles": "F + O[Si](O)(O)O[SiH3] >> O[SiH3] + O[Si](O)(O)F", "free_energy_at_25_C_kJ_per_mol": {"ωB97M-V": -29.5, "PBE0-D3(BJ)": -27.8, "r²SCAN-D4": -32.4, "LC-ωPBE-D3(BJ)": -26.5, "CCSD(T)": -28.0, "ωB97M-V in C-PCM": -26.4}, "energy_without_thermal_terms_by_ωB97M-V_kJ_per_mol": -22.8}, "other_saddles_or_held_points": {"about": "These are the structures' own B3LYP-D4 energies, with no thermal terms, above the reactants' complex. None is on the paths above.", "list": [{"between": ["intermediate 1", "an adduct"], "is_a_saddle": true, "energy_kJ_per_mol": 33.5, "changing_bonds_ang": ["O–H 1.20", "O–H 1.21"]}, {"between": ["the reactants' complex", "an adduct"], "is_a_saddle": true, "energy_kJ_per_mol": 70.9, "changing_bonds_ang": ["Si–F 2.19", "O–H 1.51", "F–H 1.28", "O–H 1.49", "O–H 1.41", "O–H 1.04", "O–H 1.10", "O–H 1.07", "O–H 1.04"]}]}, "starts_in_the_search": 10242, "series": ["Si–OSiH₃, with OH or F on the centre, in which what changes is the number of F groups on the centre", "Si–OSiH₃, with OH or OSiH₃ on the centre, in which what changes is the number of OSiH₃ groups on the centre", "Si(OH)₂–OSiH₃, with OH or O⁻ on the centre, in which what changes is the number of O⁻ groups on the centre", "Si(OH)₃ bound to another Si through O, in which what changes is the group that leaves", "Si–OSiH₃, with OH or CH₃ on the centre, in which what changes is the number of CH₃ groups on the centre", "Si–OSiH₃, with OH or H on the centre, in which what changes is the number of H groups on the centre", "Si–OSiH₃, with OH or NH₂ on the centre, in which what changes is the number of NH₂ groups on the centre", "Si(OH)₃ bound to SiH₃ through a bridge, in which what changes is the bridge", "Si(OH)₃–OSiH₃ with each etchant"], "structures_ang": {"the separate cluster": ["O -1.291 1.929 0.038", "Si -0.788 0.436 0.470", "O 0.247 0.451 1.739", "O -2.203 -0.311 0.795", "O 0.019 -0.307 -0.720", "Si 1.414 -0.958 -1.309", "H -0.630 2.605 -0.171", "H -0.037 0.858 2.571", "H -2.192 -1.245 1.052", "H 2.207 0.100 -1.977", "H 2.203 -1.549 -0.201", "H 1.050 -2.008 -2.287"], "the reactants' complex": ["O -0.916 -2.439 0.965", "Si 0.185 -1.528 1.730", "O 0.756 -2.505 2.910", "O 1.375 -1.010 0.715", "O -0.413 -0.160 2.359", "Si -1.593 0.971 2.531", "F -1.718 -1.455 -1.286", "O -1.193 0.985 -0.944", "P 0.196 1.500 -1.461", "O 1.211 1.416 -0.260", "O 0.039 3.023 -1.736", "O 0.665 0.785 -2.688", "O 0.222 -1.733 -2.748", "O -0.520 4.598 0.225", "O 2.132 -2.749 -1.233", "H -1.276 -2.100 0.099", "H 1.395 -2.149 3.545", "H 1.730 -1.649 0.047", "H -1.921 1.085 3.972", "H -1.095 2.275 2.041", "H -2.803 0.572 1.775", "H -0.631 -1.714 -2.145", "H -1.422 0.001 -1.086", "H 1.320 0.491 0.127", "H -0.198 3.629 -0.949", "H 0.475 -0.740 -2.808", "H 0.952 -2.178 -2.216", "H -1.366 5.052 0.083", "H -0.650 4.079 1.037", "H 2.036 -3.688 -1.001", "H 3.027 -2.662 -1.601"], "saddle 1": ["O -1.588 -1.315 -0.366", "Si -0.852 -1.729 1.077", "O -1.123 -3.246 1.648", "O 0.588 -0.993 1.459", "O -1.842 -0.874 2.086", "Si -2.268 0.592 2.667", "F 0.444 -2.792 -0.309", "O -1.255 2.795 -2.871", "P -0.639 1.697 -1.915", "O -1.840 1.160 -1.059", "O 0.250 2.610 -1.019", "O 0.078 0.608 -2.635", "O 3.401 -0.032 -0.405", "O 1.506 1.480 0.910", "O 1.644 -1.268 -1.817", "H -1.229 -1.783 -1.136", "H -0.631 -3.930 1.170", "H 1.362 -1.422 1.065", "H -3.447 1.111 1.929", "H -2.623 0.453 4.101", "H -1.154 1.564 2.534", "H 4.027 0.479 -0.942", "H -1.836 2.450 -3.571", "H -1.773 0.183 -0.793", "H 0.731 2.158 -0.235", "H 2.866 0.632 0.091", "H 2.370 -0.795 -1.269", "H 1.642 2.033 1.695", "H 1.055 0.654 1.219", "H 0.992 -0.546 -2.115", "H 1.143 -1.934 -1.192"], "intermediate 1": ["O -0.434 0.761 0.915", "Si 0.875 1.503 0.146", "O 2.054 0.538 -0.580", "O 0.976 3.170 0.105", "O -0.069 1.529 -1.366", "Si -0.846 2.770 -2.125", "F 1.780 1.423 1.602", "O -0.664 -0.833 -2.119", "P -1.693 -1.559 -1.190", "O -2.899 -2.038 -2.095", "O -1.127 -2.771 -0.532", "O -2.285 -0.491 -0.219", "O 0.517 -2.666 1.430", "O 2.703 -1.831 0.486", "O -0.192 -0.810 3.170", "H -1.556 0.069 0.277", "H 1.907 0.387 -1.525", "H 1.449 3.563 0.852", "H 0.105 3.725 -2.744", "H -1.665 2.156 -3.200", "H -1.748 3.505 -1.204", "H 0.476 -0.669 3.862", "H -0.428 0.137 -1.864", "H -3.323 -1.341 -2.626", "H -0.153 -2.689 0.656", "H 1.431 -2.326 1.055", "H 0.205 -1.991 2.109", "H 3.376 -1.704 1.173", "H 2.521 -0.925 0.112", "H -1.028 -0.954 3.642", "H -0.267 0.363 1.797"], "saddle 2": ["O 0.089 0.780 1.760", "Si 0.670 1.825 0.598", "O 1.756 1.189 -0.532", "O 0.131 3.397 0.489", "O -0.675 1.397 -0.567", "Si -1.784 2.436 -1.267", "F 1.958 2.260 1.630", "O -0.199 -2.365 -3.212", "P 0.256 -1.710 -1.840", "O 1.390 -0.701 -2.248", "O -0.914 -0.898 -1.252", "O 0.725 -2.834 -0.972", "O -1.837 -1.275 1.294", "O 0.214 -2.856 1.515", "O 1.744 -1.168 2.662", "H -0.704 0.244 1.558", "H 1.554 0.056 -1.587", "H 0.637 4.046 0.998", "H -2.620 1.563 -2.125", "H -2.643 3.077 -0.249", "H -1.120 3.451 -2.113", "H 2.679 1.205 -0.237", "H -0.521 -1.738 -3.883", "H -0.659 -2.341 1.548", "H -0.772 0.229 -0.930", "H -1.793 -1.241 0.313", "H -2.758 -1.466 1.531", "H 0.456 -2.877 0.510", "H 0.900 -2.239 1.981", "H 1.229 -0.365 2.386", "H 2.613 -1.079 2.241"], "intermediate 2": ["O -0.559 1.502 1.840", "Si 0.223 2.235 0.583", "O 1.618 1.482 0.020", "O -0.485 3.450 -0.293", "O -0.708 1.104 -0.671", "Si -1.717 1.580 -1.946", "F 1.079 3.269 1.598", "O 1.117 -3.387 -0.538", "P 0.857 -2.003 0.121", "O 2.037 -1.072 -0.342", "O -0.468 -1.384 -0.228", "O 1.011 -2.329 1.636", "O 0.881 -3.535 -3.099", "O -2.380 -0.484 1.563", "O 0.871 -0.361 3.256", "H -1.296 0.861 1.664", "H 1.871 -0.080 -0.235", "H -0.274 4.353 -0.017", "H -0.955 2.368 -2.932", "H -2.156 0.299 -2.544", "H -2.882 2.321 -1.426", "H 2.429 1.817 0.434", "H 1.015 -3.427 -1.554", "H -1.809 -0.991 0.945", "H -0.600 0.093 -0.527", "H 1.385 -2.832 -3.541", "H -0.038 -3.396 -3.381", "H -3.182 -0.285 1.057", "H 1.754 -0.023 3.471", "H 0.957 -1.527 2.285", "H 0.403 0.384 2.802"], "saddle 3": ["O -0.575 0.678 2.407", "Si -0.609 1.925 1.356", "O 0.024 1.599 -0.127", "O -1.952 2.840 1.351", "O -2.363 0.340 0.420", "Si -3.486 0.913 -0.659", "F 0.544 2.880 1.999", "O -0.018 -3.050 -1.941", "P 0.035 -1.962 -0.826", "O 0.201 -0.597 -1.606", "O -1.194 -1.979 0.019", "O 1.357 -2.238 -0.036", "O 2.022 -3.332 -3.506", "O 3.223 1.483 1.533", "O 1.809 -0.829 2.031", "H -1.325 0.063 2.366", "H 0.108 0.223 -1.042", "H -1.874 3.768 1.626", "H -2.879 1.900 -1.582", "H -4.019 -0.226 -1.448", "H -4.586 1.557 0.094", "H 0.771 2.152 -0.410", "H 0.799 -3.145 -2.542", "H 3.428 1.616 0.594", "H -1.956 -0.558 0.240", "H 2.821 -3.578 -3.011", "H 2.250 -2.495 -3.943", "H 2.565 2.169 1.738", "H 2.385 -0.053 1.821", "H 1.538 -1.646 0.797", "H 0.955 -0.420 2.283"], "the products' complex": ["O -0.443 0.754 1.837", "Si 0.524 1.941 1.302", "O -0.221 2.837 0.192", "O 1.920 1.247 0.812", "O -0.429 1.630 -2.150", "Si 0.730 1.844 -3.318", "F 0.856 2.950 2.509", "O -0.901 -0.853 -1.529", "P -1.991 -1.353 -0.611", "O -3.326 -1.677 -1.426", "O -1.675 -2.602 0.169", "O -2.473 -0.178 0.351", "O 0.649 -2.762 1.127", "O 1.644 -1.190 -0.594", "O 0.482 -1.276 3.323", "H -1.744 0.191 0.921", "H -0.349 2.435 -0.714", "H 2.645 1.798 0.475", "H 2.041 1.306 -2.874", "H 0.333 1.164 -4.576", "H 0.839 3.304 -3.538", "H 1.319 -1.102 3.785", "H -0.670 0.681 -1.909", "H -3.596 -0.981 -2.050", "H -0.331 -2.747 0.762", "H 1.158 -2.142 0.461", "H 0.627 -2.272 2.002", "H 0.769 -1.031 -1.031", "H 1.844 -0.347 -0.135", "H -0.131 -1.597 4.005", "H -0.097 0.028 2.424"]}, "run_times": ["search by a learned potential (OrbMol-v2) plus a model of solvation (31 atoms): 966 s on 32 vCPUs (AMD EPYC).", "convergence of saddles, with the descents to their ends, by B3LYP-D4 in C-PCM water, in PySCF, 6 runs (31 atoms): 758 to 2,235 s each on 16 vCPUs (AMD EPYC).", "relaxation of the lowest candidates by B3LYP-D4 in C-PCM water, in PySCF, 8 runs (31 atoms): 172 to 868 s each on 16 vCPUs (AMD EPYC, Intel Xeon).", "vibrations by B3LYP-D4 in C-PCM water, in PySCF, 8 runs (31 atoms): 786 to 1,122 s each on 32 vCPUs (AMD EPYC, Intel Xeon).", "def2-TZVPD single points in PySCF, in four functionals in SMD water, and in ωB97M-V also in C-PCM and a vacuum, 14 runs (31 atoms): 743 to 1,164 s each on 8 vCPUs (AMD EPYC, Intel Xeon).", "search by a learned potential (OrbMol-v2) plus a model of solvation, 3 runs (12 to 19 atoms): 74 to 689 s each on 16 vCPUs (AMD EPYC, Intel Xeon).", "relaxation of the lowest candidates by B3LYP-D4 in C-PCM water, in PySCF, 4 runs (2 to 12 atoms): 12 to 195 s each on 4 vCPUs (AMD EPYC).", "vibrations by B3LYP-D4 in C-PCM water, in PySCF, 4 runs (2 to 12 atoms): 7 to 177 s each on 4 vCPUs (AMD EPYC).", "relaxation of the lowest candidates by B3LYP-D4 in C-PCM water, in PySCF, 2 runs (19 atoms): 194 to 320 s each on 8 vCPUs (AMD EPYC, Intel Xeon).", "vibrations by B3LYP-D4 in C-PCM water, in PySCF, 2 runs (19 atoms): 299 to 307 s each on 16 vCPUs (AMD EPYC, Intel Xeon).", "def2-TZVPD single points in PySCF, in four functionals in SMD water, and in ωB97M-V also in C-PCM and a vacuum, 6 runs (2 to 19 atoms): 11 to 429 s each on 4 vCPUs (AMD EPYC).", "search by a learned potential (OrbMol-v2) plus a model of solvation, 3 runs (2 to 8 atoms): 11 to 142 s each on 4 vCPUs (AMD EPYC)."]}